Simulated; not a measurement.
{"formula": "Na5V3Cl12", "space_group": "P-62m", "property": "magnetocrystalline anisotropy and orbital moments", "method": {"name": "r²SCAN with spin–orbit coupling, by second variation with a local stand-in for r²SCAN's exchange–correlation kernel in the spins' response", "program": "dft", "known_error": "On 20 ferromagnetic metals in our tests, given their measured structures and orders, it had the measured easy direction for 15 and the anisotropy constant within a factor of two for 10, but another order can reverse its sign."}, "notes": ["These values belong to the calculated collinear order, which may well not be the real one, and another order would have others.", "The finest k-mesh has 1,280 points, with 235 empty bands and a smearing of 0.1 eV.", "The remaining notes are on the crystal's structure and ground state.", "r²SCAN+U can choose the wrong magnetic order, or give one to a crystal that really has none."], "caution": "The crystal's structure or ground state is in some doubt; see the notes after the results.", "values": {"anisotropy_constant_MJ_per_m3": null}, "structure": {"cell": {"a": 11.654, "c": 3.726}, "sites": [["Na", "2c", "1/3", "2/3", 0], ["Na", "3f", 0.2924, 0, 0], ["V", "3g", 0.677, 0, 0.5], ["Cl", "3f", 0.5389, 0, 0], ["Cl", "3f", 0.8196, 0, 0], ["Cl", "6k", 0.2013, 0.4441, 0.5]], "relaxed_in": "r²SCAN+U (U = 1 eV on V)", "starting_structure": "a guess, made by putting other elements into another crystal's structure, and relaxing or resizing it with learned potentials"}, "ground_state": {"method": "r²SCAN+U", "program": "dft", "energy_above_hull_meV_per_atom": 4, "magnetic_order": "ferromagnetic", "kind_of_order_is_decided_in_this_method": false}, "notes_on_the_results": {"notes": ["None of the figures below is given as a value, since it is an oxide or a halide that comes out as a metal, which is often false and then spoils the anisotropy.", "Spin–orbit coupling is added to the collinear state by second variation. In r²SCAN the spin moments within atomic spheres are V 2.25 μB. This calculation leaves out the U, so its moments and gap differ from the ground state's. The net spin moment gives μ₀M = 0.21 T.", "The easy axis comes out as c. Spins at right angles to it, along a, cost 0.079 meV per magnetic atom more, so K = 0.087 MJ/m³, to within about 0.001 from the k-points and their smearing.", "Orbital moments within atomic spheres, in second variation, with the spins along c and then along a, and positive where parallel to the atom's spin: V −0.037 and −0.032 μB.", "The remaining notes are on the crystal's structure and ground state.", "The magnetic order is undecided, since the lowest states are too close to rank with confidence.", "The crystal comes out as a metal with its U, which suits insulators: a U favours moments, and an order of charges or orbitals that would open a gap can be missed."]}, "run_times": {"this_property": ["r²SCAN single point with force-theorem magnetic anisotropy, 2 runs (20 atoms, 160 k-points, spin-polarised): 2.8 min and 7.8 min (1,280-point k-mesh for the non-self-consistent bands) on 16 vCPUs.", "pymatgen, Ewald sums of magnetic dipoles: 1 s on 4 vCPUs (Intel Xeon).", "Together these used 2.8 vCPU-hours."]}}